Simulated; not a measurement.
{"formula": "V11Ge8", "space_group": "Pnma", "property": "magnetic ground state among collinear orders", "method": {"name": "r²SCAN", "program": "dft", "known_error": "On metals of V to Ni other than oxides and halides in our tests, it told rightly whether a magnet has a net moment or is an antiferromagnet in 82 of 96, made strong magnets' net moments 14% too large on average, and gave moments to 13 of 22 that have no magnetic order. Its competing phases and elements may have used any of our builds. Put on one zero, their energies agreed within 0.13 meV per atom in nine of ten, but about one magnetic run in fifty ended in another state."}, "notes": ["The moments are spins alone, and a site's is that within a sphere whose radius is about 0.4 of its atom's shortest bond.", "A label such as V1 counts that element's sites, in the structure's order.", "Plain r²SCAN's moments in the antiferromagnetic metals that we tested were about right where the measured ones are large, but 1 to 2 μB too high where those are about 2 μB or less. Plain r²SCAN also gives moments, small or large, to many metals that have no magnetic order."], "caution": "Some of these results are doubtful; see the notes after them.", "structure": {"cell": {"a": 13.383, "b": 4.982, "c": 16.109}, "sites": [["V", "4c", 0.0421, 0.25, 0.0917], ["V", "4c", 0.1292, 0.25, 0.5424], ["V", "4c", 0.197, 0.25, 0.2483], ["V", "4c", 0.2483, 0.25, 0.9707], ["V", "4c", 0.3626, 0.25, 0.1595], ["V", "4c", 0.3814, 0.25, 0.493], ["V", "4c", 0.4335, 0.25, 0.6941], ["V", "8d", 0.0596, 0.0013, 0.3786], ["V", "8d", 0.1369, 0.5077, 0.8231], ["Ge", "4c", 0.01, 0.25, 0.2439], ["Ge", "4c", 0.0505, 0.25, 0.9366], ["Ge", "4c", 0.0848, 0.25, 0.6955], ["Ge", "4c", 0.2253, 0.25, 0.4056], ["Ge", "4c", 0.2965, 0.25, 0.8045], ["Ge", "4c", 0.4427, 0.25, 0.0168], ["Ge", "8d", 0.2122, 0.5056, 0.1119]], "relaxed_in": "r²SCAN", "starting_structure": "a calculated one from the Materials Project"}, "values": {"magnetic_order": "antiferromagnetic", "kind_of_order_is_decided_in_this_method": false, "net_moment_μB_per_formula_unit": 0.0, "site_moments_μB": {"V1": [1.25, -1.25], "V2": [1.09, -1.09], "V3": [0.39, -0.39], "V4": [1.39, -1.39], "V5": [0.41, -0.41], "V6": [1.34, -1.34], "V7": [1.09, -1.09], "V8": [0.95, -0.95, 0.91, -0.91], "V9": [0.65, -0.65, 0.6, -0.6]}, "list_of_orders": [{"order": "the ground state's order (spins opposed in all of the V9–V9 pairs at 2.40 Å, all of the V8–V8 pairs at 2.47 Å, all of the V1–V6 pairs at 2.52 Å, none of the V3–V5 pairs at 2.66 Å, half of the V5–V9 pairs at 2.91 Å and half of the V5–V8 pairs at 2.95 Å)", "energy_meV_per_magnetic_atom": -4.9}, {"order": "spins opposed in all of the V9–V9 pairs at 2.40 Å, all of the V8–V8 pairs at 2.47 Å and all of the V1–V6 pairs at 2.52 Å (0.4 to 1.3 μB on only 10/11 of the V)", "energy_meV_per_magnetic_atom": -4.1}, {"order": "spins opposed in all of the V9–V9 pairs at 2.40 Å, all of the V8–V8 pairs at 2.47 Å, all of the V1–V6 pairs at 2.52 Å, all of the V3–V5 pairs at 2.66 Å, half of the V5–V9 pairs at 2.91 Å and half of the V5–V8 pairs at 2.95 Å (0.4 to 1.4 μB on only 95% of the V)", "energy_meV_per_magnetic_atom": -3.6}, {"order": "spins opposed in none of the V8–V8 pairs at 2.47 Å, all of the V1–V6 pairs at 2.52 Å, all of the V3–V5 pairs at 2.66 Å and none of the V5–V8 pairs at 2.95 Å (0.2 to 1.4 μB on only 8/11 of the V)", "energy_meV_per_magnetic_atom": 0}]}, "ground_state": {"method": "r²SCAN", "program": "dft", "energy_above_hull_meV_per_atom": 0}, "notes_on_the_results": {"notes": ["By their coarse meshes of k-points, the list's energies can be several meV off.", "The magnetic order is undecided, since a search that included doubled cells couldn't be completed, and an order in one may lie lower. The values are for the lowest order that was found without doubling the cell. Within the cell too, the lowest states are too close to rank with confidence. Spins are opposed in all of the V9–V9 pairs at 2.41 Å and in all of the V8–V8 pairs at 2.48 Å.", "This is the lowest state found from 89 collinear starts (one more did not converge). The list's distances and energies, per magnetic atom, are from rougher runs with fewer k-points, on the structure relaxed from parallel spins. With the two compared states relaxed and with the full k-points, this state lies 8.3 meV per magnetic atom below the state that parallel spins led to. Some spins of a parallel start turned over by themselves, so there is no relaxed parallel state to compare with. One of the rougher runs did end with its spins parallel on V2, V4 and V7 with V1 opposed (0.2 to 1.1 μB on only 6/11 of the V), at +12.0 on the list's scale. The list leaves out further states, from −3.5 up. The atoms that count as magnetic here are 9/11 of the V.", "In its magnetic order, a distortion shifts atoms by up to 0.03 Å, which is averaged out in the structure that is given."]}}